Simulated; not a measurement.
{"material": "amorphous SiO₂/largely crystalline HfO₂ with an oxide layer of 75% P and 25% Zr", "family": "dipole layers between amorphous silica and largely crystalline hafnia", "design": {"dopant": "Zr", "codopant": "P", "share": 75}, "added_cations_1e14_per_cm2": {"P": 5.44, "Zr": 1.81}, "method": "Learned potentials made this structure. NEP89 quenched the two films, and PET-MAD relaxed them, and then, with every mass set to 25 u, melted the middle of the stack at 5000 K, held it at 3200 K for 4.5 ps, cooled it to 1400 K in 9 ps and then to 100 K, and relaxed it. r²SCAN at 500 eV (PAW, Γ point, dipole correction) then relaxed it for up to 12 steps, towards 0.12 eV/Å. Atoms tagged 0 stayed where the potentials put them, and those tagged 2 moved as one body. The undoped stacks' and crystalline oxides' values were calculated beforehand in the DFT code, with the same PAW files. A threshold shift is the vacuum step of a blank, which is the same stack with a layer of HfO₂, less this stack's. In trials with P alone, no chain of bonds joined the silica to the hafnia in 3 of 16 cells. The shift of such a cell is that of two separate faces with the oxide between them, and not of a bonded gate stack.", "check_against_measurements": "This method missed its check: for six elements, differences between mean shifts were 0.32 V off, where 0.25 was allowed and predicting no change gives 0.44. That supports a large change's direction, and not its size. The other quantities are unchecked. No measured shift was compared for P. No measured shift was compared for Zr.", "limits": "There is no silicon channel, gate metal or fixed charge, and the layer was put at the interface by hand. The potentials have no explicit long-range electrostatics. PET-MAD's energies favour large dipoles more than r²SCAN's do, so it probably exaggerates differences between layers. The slab's free faces can set its gap. The melt's height is fixed by an assumed volume for each oxide, which the added thickness mostly repeats.", "note": "This is one small glass. Its step scatters from glass to glass by 0.6 to 1.2 V, depending on the layer, so only the mean of many is a prediction. A state's shares are as the DFT code divides it among the atoms, and another division would give other shares.", "zero_of_the_shifts": "The blank only adds HfO₂ to HfO₂, which should shift nothing, yet its vacuum step lies 0.26 ± 0.05 V from that of the stack with no layer, for an unknown cause. So the zero of these shifts is unsure by about that much, and those from the blank were mostly more negative than the measured ones.", "threshold_shift_of_all_cells_V": {"mean": -0.471, "standard_error": 0.108, "cells": 128, "mean_from_the_stack_with_no_layer": -0.206}, "r2SCAN": {"vacuum_step_hafnia_less_silica_eV": 0.394, "slab_gap_eV": 3.607, "highest_filled_state_shares": {"Si": 0.0, "O": 0.95, "Hf": 0.05, "P": 0.0, "Zr": 0.0}, "lowest_empty_state_shares": {"Si": 0.25, "O": 0.72, "Hf": 0.0, "P": 0.01, "Zr": 0.02}, "threshold_shift_V": -2.415, "largest_force_left_eV_per_angstrom": 0.116, "dopants": {"P": {"effective_coordination_number": 3.92, "oxygen_bond_angstrom": 1.537, "share_of_its_oxygens_on_Si": 0.25, "share_of_its_oxygens_on_Hf": 0.62}, "Zr": {"effective_coordination_number": 3.9, "oxygen_bond_angstrom": 1.976, "share_of_its_oxygens_on_Si": 0.22, "share_of_its_oxygens_on_Hf": 0.44}}, "Si_O_Si_bridges": 44, "oxygens_on_one_Si": 8, "O_O_bonds": 0}, "structure_from_the_learned_potentials": {"cell_angstrom": [10.5, 10.5, 30.0], "elements": "Si O O Si O O Si O O O O O O O O O O O Si Si O Si O O O O Si Si O O Si O O Si Si O Si O Si Si O O O O Si Si O O O O O O O Si Si O O O Si Si Si O O Si O O O Si O O O Si O Hf Hf O Hf O O O Hf O O Hf O O O O O O Hf Hf Hf O O O O Hf O Hf Hf O O Hf Hf O O Hf O Hf Hf O Hf O Hf O Hf O O O O O Hf O O Hf O O O Hf O O O O O O O O O O O Hf O Hf P O Zr O O P O O P O O O O O P O O O O O Zr P O O O P O", "tags": "110110010111001001101111011001000100010100000111100100100011011010001010111222122112212221121211222211121221122221121111221122121121211221221112111111111111111111111111111", "positions_angstrom": [[5.494, 9.286, 10.633], [3.349, 6.487, 9.978], [6.627, 9.704, 5.431], [0.182, 0.662, 11.268], [7.422, 6.112, 12.693], [6.718, 4.893, 7.625], [4.509, 2.993, 8.338], [5.877, 2.937, 9.208], [7.6, 8.615, 7.723], [3.76, 1.537, 13.105], [5.539, 5.746, 11.062], [6.784, 10.182, 10.072], [5.556, 5.339, 5.288], [1.045, 4.351, 5.948], [4.137, 9.79, 9.908], [8.348, 3.036, 8.288], [1.243, 9.675, 5.562], [7.607, 4.669, 10.226], [0.172, 6.071, 11.03], [0.204, 8.68, 6.338], [3.786, 7.18, 12.524], [8.413, 10.356, 13.401], [5.083, 9.231, 12.211], [0.654, 7.244, 10.013], [4.457, 6.346, 7.407], [9.61, 0.299, 12.4], [4.031, 6.028, 11.39], [7.862, 9.688, 6.508], [9.864, 2.401, 6.251], [10.279, 4.746, 10.137], [4.021, 10.445, 8.447], [7.293, 3.114, 5.84], [2.915, 6.08, 5.314], [0.497, 3.301, 9.834], [3.371, 5.82, 8.47], [4.822, 3.277, 6.758], [7.117, 3.914, 8.868], [0.524, 9.922, 10.311], [1.555, 5.878, 6.204], [6.837, 5.014, 11.635], [3.652, 4.265, 8.887], [3.831, 10.454, 5.327], [1.917, 5.953, 7.785], [3.85, 1.557, 8.537], [6.113, 4.17, 6.286], [2.089, 4.109, 12.103], [6.18, 7.937, 9.966], [9.662, 6.862, 11.997], [7.046, 0.565, 12.974], [1.891, 1.73, 6.18], [5.171, 9.845, 7.466], [1.856, 3.333, 10.72], [8.015, 0.734, 6.996], [0.844, 2.901, 6.684], [8.591, 7.124, 13.167], [9.223, 9.119, 5.83], [2.683, 10.059, 7.612], [0.941, 3.118, 8.298], [10.484, 8.633, 9.504], [7.429, 8.813, 9.324], [2.395, 0.167, 6.125], [1.217, 5.465, 12.13], [8.28, 8.723, 13.317], [8.362, 2.306, 6.817], [10.19, 0.225, 16.919], [4.749, 7.971, 5.408], [0.517, 7.113, 5.946], [4.431, 6.442, 5.793], [8.903, 8.525, 9.879], [0.293, 8.938, 7.945], [10.227, 1.979, 10.424], [5.069, 9.499, 5.867], [3.043, 9.142, 13.812], [5.953, 1.805, 17.018], [9.373, 0.141, 18.992], [3.746, 8.991, 22.893], [4.863, 7.242, 23.182], [6.228, 0.24, 24.654], [5.246, 8.575, 18.753], [3.744, 5.496, 22.894], [4.861, 0.241, 23.179], [7.347, 5.856, 18.586], [8.8, 0.461, 14.892], [7.527, 8.985, 24.283], [3.746, 1.993, 22.892], [10.28, 7.217, 21.018], [8.996, 5.488, 22.894], [6.272, 1.985, 22.696], [8.671, 0.235, 24.704], [9.106, 6.63, 14.626], [8.98, 7.258, 19.179], [2.278, 8.99, 24.286], [1.152, 5.382, 20.434], [3.422, 3.743, 24.706], [9.558, 2.633, 16.092], [1.945, 4.474, 18.627], [8.671, 3.734, 24.703], [4.86, 3.744, 23.18], [8.676, 7.237, 24.71], [7.523, 1.985, 24.28], [1.913, 9.445, 15.59], [3.171, 8.336, 16.484], [6.015, 2.336, 15.084], [2.275, 1.992, 24.282], [3.825, 3.546, 19.386], [0.979, 3.742, 24.656], [8.997, 8.985, 22.893], [1.134, 8.615, 20.591], [7.499, 3.878, 20.66], [10.115, 7.237, 23.185], [10.111, 3.737, 23.18], [1.026, 8.98, 22.702], [7.526, 5.486, 24.283], [0.306, 0.228, 20.727], [6.221, 8.845, 20.456], [3.427, 7.244, 24.712], [0.958, 2.233, 20.532], [5.513, 10.438, 16.591], [4.974, 3.796, 21.049], [5.455, 0.18, 21.05], [6.274, 8.983, 22.698], [6.234, 7.237, 24.656], [6.621, 2.099, 20.661], [8.161, 1.018, 20.237], [6.229, 3.74, 24.654], [2.275, 5.492, 24.286], [2.538, 1.797, 19.017], [1.022, 1.985, 22.698], [10.155, 5.504, 18.988], [0.225, 3.951, 17.625], [6.273, 5.487, 22.698], [7.641, 7.145, 20.693], [1.024, 5.486, 22.7], [10.386, 3.785, 21.119], [2.425, 3.672, 20.861], [3.421, 0.243, 24.704], [8.995, 1.984, 22.89], [0.005, 8.801, 18.98], [0.984, 7.236, 24.661], [0.98, 0.242, 24.655], [10.304, 2.296, 18.866], [6.401, 5.514, 20.6], [5.141, 7.214, 21.114], [10.111, 0.236, 23.18], [2.575, 1.746, 17.426], [1.63, 0.929, 12.001], [5.78, 2.047, 13.279], [1.797, 3.048, 13.327], [2.486, 0.288, 17.036], [9.967, 6.89, 15.922], [5.072, 5.15, 18.794], [7.983, 1.102, 17.269], [4.306, 8.412, 13.347], [6.496, 4.0, 17.058], [9.057, 7.373, 17.027], [6.522, 3.639, 12.397], [0.476, 8.009, 15.524], [2.258, 7.085, 20.272], [2.247, 1.529, 13.294], [5.49, 2.23, 18.999], [5.245, 8.12, 14.463], [0.12, 5.548, 16.242], [7.977, 9.138, 19.182], [5.8, 6.456, 16.712], [5.093, 8.499, 16.828], [9.183, 1.183, 16.251], [3.915, 2.439, 17.117], [1.711, 0.805, 14.489], [3.597, 4.638, 12.134], [6.201, 5.344, 17.662], [1.53, 2.619, 16.776]]}, "structure_after_r2SCAN": {"cell_angstrom": [10.5, 10.5, 30.0], "elements": "Si O O Si O O Si O O O O O O O O O O O Si Si O Si O O O O Si Si O O Si O O Si Si O Si O Si Si O O O O Si Si O O O O O O O Si Si O O O Si Si Si O O Si O O O Si O O O Si O Hf Hf O Hf O O O Hf O O Hf O O O O O O Hf Hf Hf O O O O Hf O Hf Hf O O Hf Hf O O Hf O Hf Hf O Hf O Hf O Hf O O O O O Hf O O Hf O O O Hf O O O O O O O O O O O Hf O Hf P O Zr O O P O O P O O O O O P O O O O O Zr P O O O P O", "tags": "110110010111001001101111011001000100010100000111100100100011011010001010111222122112212221121211222211121221122221121111221122121121211221221112111111111111111111111111111", "positions_angstrom": [[5.579, 9.431, 10.605], [3.335, 6.55, 9.923], [6.627, 9.704, 5.431], [0.457, 0.62, 11.202], [7.305, 6.063, 12.693], [6.718, 4.893, 7.625], [4.509, 2.993, 8.338], [5.878, 2.937, 9.198], [7.6, 8.615, 7.723], [3.894, 1.625, 13.194], [5.52, 5.671, 10.886], [6.758, 10.344, 9.873], [5.556, 5.339, 5.288], [1.045, 4.351, 5.948], [4.163, 9.76, 9.888], [8.348, 3.036, 8.288], [1.243, 9.675, 5.562], [7.642, 4.673, 10.199], [0.097, 6.041, 10.943], [0.204, 8.68, 6.338], [4.032, 7.45, 12.257], [8.65, 10.247, 13.213], [5.219, 9.577, 12.194], [0.628, 7.235, 9.97], [4.457, 6.346, 7.407], [9.948, 0.06, 12.301], [4.078, 6.136, 11.312], [7.862, 9.688, 6.508], [9.864, 2.401, 6.251], [10.272, 4.711, 10.051], [4.021, 10.445, 8.447], [7.293, 3.114, 5.84], [2.915, 6.08, 5.314], [0.56, 3.3, 9.843], [3.371, 5.82, 8.47], [4.822, 3.277, 6.758], [7.117, 3.914, 8.868], [0.848, 9.912, 10.215], [1.555, 5.878, 6.204], [6.798, 4.987, 11.576], [3.652, 4.265, 8.887], [3.831, 10.454, 5.327], [1.917, 5.953, 7.785], [3.85, 1.557, 8.537], [6.113, 4.17, 6.286], [2.078, 4.231, 12.127], [6.356, 8.052, 10.129], [9.427, 6.786, 11.717], [7.397, 0.554, 12.648], [1.891, 1.73, 6.18], [5.171, 9.845, 7.466], [1.915, 3.474, 10.714], [8.015, 0.734, 6.996], [0.844, 2.901, 6.684], [8.56, 7.034, 13.05], [9.223, 9.119, 5.83], [2.683, 10.059, 7.612], [0.941, 3.118, 8.298], [10.578, 8.683, 9.512], [7.507, 8.941, 9.321], [2.395, 0.167, 6.125], [1.064, 5.492, 12.139], [8.348, 8.639, 13.223], [8.362, 2.306, 6.817], [10.688, 0.023, 16.515], [4.749, 7.971, 5.408], [0.517, 7.113, 5.946], [4.431, 6.442, 5.793], [8.998, 8.828, 9.884], [0.293, 8.938, 7.945], [10.374, 1.934, 10.426], [5.069, 9.499, 5.867], [3.195, 9.241, 13.71], [6.441, 1.67, 16.748], [9.873, 0.007, 18.725], [4.29, 8.836, 22.546], [5.407, 7.087, 22.834], [6.772, 0.084, 24.307], [5.649, 8.514, 18.484], [4.288, 5.341, 22.546], [5.405, 0.086, 22.832], [7.755, 5.82, 18.228], [9.036, 0.33, 14.692], [8.071, 8.83, 23.935], [4.29, 1.838, 22.544], [10.814, 7.074, 20.668], [9.54, 5.333, 22.546], [6.816, 1.83, 22.348], [9.215, 0.08, 24.357], [9.306, 6.461, 14.368], [9.47, 7.133, 18.86], [2.822, 8.834, 23.939], [1.639, 5.26, 20.106], [3.966, 3.588, 24.358], [10.02, 2.459, 15.767], [2.387, 4.345, 18.318], [9.215, 3.579, 24.356], [5.405, 3.589, 22.832], [9.22, 7.082, 24.363], [8.067, 1.83, 23.933], [2.035, 9.424, 15.475], [3.349, 8.316, 16.326], [6.544, 2.186, 14.814], [2.819, 1.836, 23.934], [4.336, 3.441, 19.076], [1.523, 3.587, 24.308], [9.542, 8.83, 22.545], [1.663, 8.475, 20.246], [8.021, 3.732, 20.216], [10.659, 7.082, 22.838], [10.655, 3.582, 22.833], [1.57, 8.825, 22.355], [8.07, 5.331, 23.935], [0.829, 0.092, 20.387], [6.735, 8.716, 20.146], [3.971, 7.089, 24.365], [1.489, 2.106, 20.195], [5.938, 10.338, 16.324], [5.514, 3.643, 20.709], [5.951, 0.035, 20.71], [6.818, 8.828, 22.351], [6.778, 7.082, 24.308], [7.14, 1.97, 20.336], [8.674, 0.843, 19.982], [6.773, 3.585, 24.306], [2.819, 5.337, 23.938], [3.049, 1.731, 18.645], [1.566, 1.83, 22.35], [10.613, 5.368, 18.645], [0.674, 3.838, 17.32], [6.818, 5.332, 22.35], [8.177, 6.984, 20.386], [1.568, 5.33, 22.352], [10.902, 3.63, 20.754], [2.953, 3.551, 20.543], [3.966, 0.088, 24.357], [9.539, 1.829, 22.542], [0.516, 8.676, 18.633], [1.528, 7.081, 24.313], [1.524, 0.086, 24.308], [10.818, 2.122, 18.509], [6.918, 5.374, 20.256], [5.67, 7.064, 20.759], [10.656, 0.081, 22.833], [3.091, 1.741, 17.06], [1.898, 1.021, 11.867], [5.985, 1.881, 13.102], [1.873, 3.089, 13.287], [3.018, 0.3, 16.637], [10.293, 6.732, 15.579], [5.506, 5.053, 18.47], [8.506, 0.964, 17.062], [4.472, 8.588, 13.229], [6.918, 3.97, 16.699], [9.472, 7.243, 16.734], [6.461, 3.575, 12.247], [0.764, 7.841, 15.1], [2.764, 6.942, 19.905], [2.375, 1.584, 13.245], [5.974, 2.081, 18.683], [5.438, 8.19, 14.278], [0.463, 5.39, 15.86], [8.469, 9.0, 18.879], [6.125, 6.424, 16.408], [5.318, 8.432, 16.611], [9.629, 1.027, 15.968], [4.439, 2.418, 16.761], [1.728, 0.784, 14.323], [3.526, 4.901, 12.207], [6.602, 5.301, 17.32], [2.046, 2.61, 16.408]]}, "run_times": ["melt and quench of 2 cells with the learned potential PET-MAD, 64 runs (171 atoms): 2,041 to 5,690 s each on 4 vCPUs (AMD EPYC, Intel Xeon).", "r²SCAN relaxation, 128 runs (171 atoms): 149 to 889 s each on 16 vCPUs (AMD EPYC, Intel Xeon).", "HSE06 single point, 4 runs (171 atoms): 454 to 640 s each on 16 vCPUs (AMD EPYC, Intel Xeon)."]}